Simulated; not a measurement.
{"formula": "NaSiBO4", "space_group": "P6_3", "property": "electronic permittivity and Born charges", "method": {"name": "HSE06 perturbation theory, with the ions held, on the structure from r²SCAN", "program": "dft", "known_error": "In our tests of HSE06 on 19 crystals without moments, the electronic permittivity was typically 2% from the measured one, and at worst 35% too low."}, "notes": ["The indices and the reflectance, at normal incidence, hold well below the gap and above the vibrations, and the polarisability is by Clausius and Mossotti's relation. A single permittivity is a mean over directions, and the single index and the reflectance follow from the mean electronic permittivity. The principal indices are listed lowest first, and the birefringence is their spread.", "Tensors have x along a and y in the plane of a and b, and a Born tensor is that of the atom at its site's listed position, with a row for each direction of the field. An element's sites are numbered in the structure's order.", "The structure's stability wasn't tested in HSE06.", "The remaining notes are on the crystal's structure and ground state.", "A real form can lie above another if it is made at high pressure or temperature. DFT can also misrank two forms, as r²SCAN puts rutile above anatase, and hcp Co above bcc.", "The gap in r²SCAN is typically 20 to 30% too narrow, by our tests."], "caution": "The crystal's structure or ground state is in some doubt; see the notes after the results.", "values": {"electronic_permittivity": 2.49, "refractive_index": 1.58, "principal_refractive_indices": [1.574, 1.581, 1.581], "birefringence": 0.007, "reflectance_below_the_gap": 0.05, "electronic_polarisability_Å3_per_formula_unit": 5.68, "electronic_permittivity_tensor": [[2.5, 0, 0], [0, 2.5, 0], [0, 0, 2.48]], "born_charges_e": [{"site": "Na1", "mean": 1.14, "tensor": [[1.14, -0.01, 0], [0.01, 1.14, 0], [0, 0, 1.15]]}, {"site": "Na2", "mean": 1.13, "tensor": [[1.11, 0.02, 0], [-0.02, 1.11, 0], [0, 0, 1.16]]}, {"site": "Na3", "mean": 1.06, "tensor": [[1.09, 0.03, 0], [-0.03, 1.09, 0], [0, 0, 1.0]]}, {"site": "Si", "mean": 3.25, "tensor": [[3.32, 0.16, 0.14], [-0.24, 3.2, 0.06], [-0.24, -0.09, 3.23]]}, {"site": "B", "mean": 2.61, "tensor": [[2.57, -0.28, -0.12], [0.16, 2.67, -0.18], [0.23, 0.07, 2.6]]}, {"site": "O1", "mean": -1.77, "tensor": [[-1.71, 0.61, -0.24], [0.64, -2.27, 0.49], [-0.34, 0.45, -1.32]]}, {"site": "O2", "mean": -1.76, "tensor": [[-1.25, -0.03, -0.07], [-0.05, -1.19, 0.06], [-0.03, -0.02, -2.85]]}, {"site": "O3", "mean": -1.74, "tensor": [[-2.47, 0.05, 0.48], [0.07, -1.34, -0.12], [0.52, -0.14, -1.4]]}, {"site": "O4", "mean": -1.71, "tensor": [[-1.69, -0.55, 0.12], [-0.61, -2.06, 0.38], [0.19, 0.41, -1.36]]}]}, "measured": ["Measured on NaBSiO4 (isometric): refractive index 1.572 (at 589 nm)."], "structure": {"cell": {"a": 8.031, "c": 7.693}, "sites": [["Na", "2a", 0, 0, 0], ["Na", "2b", "1/3", "2/3", 0.0326], ["Na", "2b", "1/3", "2/3", 0.464], ["Si", "6c", 0.0221, 0.339, 0.7187], ["B", "6c", 0.0184, 0.3383, 0.3387], ["O", "6c", 0.0731, 0.5295, 0.2642], ["O", "6c", 0.0933, 0.3677, 0.5184], ["O", "6c", 0.1127, 0.2521, 0.2401], ["O", "6c", 0.1903, 0.7902, 0.8401]], "relaxed_in": "r²SCAN", "starting_structure": "a calculated one from the Materials Project"}, "ground_state": {"method": "r²SCAN", "program": "dft", "energy_above_hull_meV_per_atom": 9, "magnetic_order": "none"}, "notes_on_the_results": {"notes": ["The remaining notes are on the crystal's structure and ground state.", "The crystal lies 9 meV per atom above another structure of this formula, in space group P2_1/c."]}, "run_times": {"this_property": ["HSE06 single point (42 atoms, 2×2×2 k-mesh): 23 s on 16 vCPUs (Intel Xeon).", "HSE06 DFPT permittivity and Born charges with their ground state (42 atoms, 2×2×2 k-mesh, further k-points of its own for the field's response): 1.7 min on 16 vCPUs (Intel Xeon).", "Together these used 34 vCPU-minutes."]}}